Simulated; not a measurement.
{"formula": "PuS2", "space_group": "P4/nmm", "property": "optical response and colour of a metal", "method": {"name": "r²SCAN", "program": "dft", "known_error": "In our tests on 21 metals, its reflectance near 633 nm missed the measured one by 4 percentage points in the median, but by 19 to 28 in copper, TiN and AuAl₂, and in an earlier test by 38 in VN."}, "notes": ["The spectrum is that of independent particles, without local fields or spin–orbit coupling. The free electrons' damping isn't calculated, but taken as 0.1 eV. The transitions between bands are smeared by 0.1 eV, and their lifetimes, which would smooth peaks and dips, are left out.", "These are the figures of the magnetic order that is given, and can change much with that order. The plasma energy and colour can be far off if the moments are false. Correlation, which makes the electrons of a narrow f band heavier, is left out, so the real plasma energies are probably lower. r²SCAN misplaces the f levels of Pu, so the transitions from or to them are unreliable.", "The lowest plasmon is taken as the first energy at which ε₁ rises through zero with an ε₂ under 2, or under 5 if that zero is sharp. The strongest peak of energy loss can lie far higher. Over 8 eV ε₁ often grazes zero, so the plasmon can be many eV wide, and another zero could have counted. Its energy hasn't been tested against measurement.", "The remaining notes are on the crystal's structure and ground state.", "A real form can lie above another if it is made at high pressure or temperature. DFT can also misrank two forms, as r²SCAN puts rutile above anatase, and hcp Co above bcc.", "A partly filled 5f shell has several states in r²SCAN, and a calculation can end in one that is up to 0.1 eV per atom above the lowest, with another gap and another ranking of the magnetic orders.", "r²SCAN puts the filled 5f levels of plutonium too high and the empty ones too low, which can close a gap.", "r²SCAN can give a metal moments that are too large, or that the real one lacks, and can choose the wrong order."], "caution": "The crystal's structure or ground state is in some doubt; see the notes after the results.", "structure": {"origin_choice": 2, "cell": {"a": 3.966, "c": 7.858}, "sites": [["Pu", "2c", 0.25, 0.25, 0.2698], ["S", "2a", 0.75, 0.25, 0], ["S", "2c", 0.25, 0.25, 0.6396]], "relaxed_in": "r²SCAN", "starting_structure": "a calculated one from the Materials Project"}, "values": {"unscreened_plasma_energy_of_free_electrons_eV": 3.8, "least_unscreened_plasma_energy_over_polarisations_eV": 0.11, "polarisation_of_plasmon_and_onset": "across c", "lowest_plasmon_eV": 18.09, "interband_onset_eV": null, "reflectance_percent": {"450 nm": 27, "550 nm": 39, "633 nm": 48, "650 nm": 50}, "permittivity_at_633_nm": {"ε1": -1.5, "ε2": 5.9}, "interband_ε2": {"0.5 eV": 20, "0.75 eV": 14, "1 eV": 12, "1.25 eV": 9.9, "1.5 eV": 9.6, "2 eV": 5.3, "3 eV": 5.3, "5 eV": 5.9}, "plasmonic_quality_−ε1/ε2_at_633_nm": 0.25, "colour_CIELAB": {"L*": 68, "a*": 3, "b*": 16, "C*": 16}, "sunlight_absorbed_by_an_opaque_piece_percent": 56, "daylight_through_a_10_nm_film_percent": 53, "width_of_hyperbolic_range_eV": 0.51, "absorption_of_a_small_sphere_in_water_um2_per_um3": {"400 to 700 nm": 23, "700 to 1350 nm": 7.8}, "mean_interband_ε2_from_800_to_2500_nm": 12}, "ground_state": {"method": "r²SCAN", "program": "dft", "energy_above_hull_meV_per_atom": 66, "magnetic_order": "antiferromagnetic", "kind_of_order_is_decided_in_this_method": false}, "notes_on_the_results": {"notes": ["A reflectance is a flat surface's at normal incidence, and the colour is that of its mirror reflection in daylight. They and ε are means over polarisations. The film is free-standing, and the sunlight is AM1.5G. The sphere is far smaller than the wavelength, and a value for a range is a mean over photon energy.", "The crystal is so anisotropic that the film is calculated from the whole tensor of ε, and not from its mean. The film's value is the daylight that passes through flat grains which are much wider than the wavelength, averaged over all their orientations, for unpolarised light that falls face on. A single crystal 10 nm thick would pass 47 to 60%, depending on its orientation. A film whose grains are far smaller than its thickness would pass 53%, by Bruggeman's effective medium. We haven't tested either model of the grains against a measured film, and grains of a size between them can give a value outside both.", "The free electrons' plasma energy is 3.80 eV (4.7 across c and 0.1 along c). The plasmon is given for light polarised across c, where the crystal conducts best. That polarisation's ε₁ first rises through zero at 2.51 eV, but with an ε₂ of 4.4 that is too damped to count as a plasmon. With such a loss a zero counts only if its width is under a fifth of its energy, and this one's width is 0.97 eV. The lowest zero that is sharp, or has little loss, is the plasmon at 18.09 eV.", "Up to 8 eV, the mean ε₂ of the transitions between bands has a local peak of 5.5 at 2.8 eV. For light polarised across c, the ε₂ of the transitions between bands is already over 1 at 0.3 eV, the lowest energy that is looked at, so no onset is given. A clear window, in which it stays under 1 just above the plasmon, is looked for only where the plasmon lies under 5 eV.", "At 633 nm, by axis, ε is −6.1 + 7.4i across c and 7.8 + 2.8i along c. Depending on the polarisation, it reflects 60% across c and 24% along c, a contrast of 36 points.", "Between 0.5 and 5 eV, a small sphere of it in water absorbs with its most prominent peak at 2.34 eV, where its cross-section for each volume is 31 μm² per μm³ and ε is −1.7 + 5.0i for the polarisation that absorbs most. The sphere's plasmon needs ε₁ near −3.5 and a small ε₂.", "From 0.3 eV, the lowest energy that is looked at, to 0.81 eV the crystal is hyperbolic: ε₁ is negative for one polarisation and positive for another, and in both larger in size than ε₂. The loss matters least at 0.30 eV, where ε is −190 + 103i across c and 17 + 4.2i along c. Its upper end is set by the negative ε₁, and just beyond it ε is −20 + 21i across c.", "The remaining notes are on the crystal's structure and ground state.", "Another structure of this formula, one from Alexandria in space group Pbcm, lies 53 meV per atom below the crystal.", "The ground state's moments on plutonium are the spins alone, without the orbital moments that spin–orbit coupling brings. The real moments on plutonium, and their order, may be quite different, or they may vanish.", "The magnetic order is undecided, since the lowest states are too close to rank with confidence."]}, "run_times": {"this_property": ["r²SCAN single point with independent-particle optics (12 atoms, 392 k-points, 119 empty bands, spin-polarised): 39 min on 16 vCPUs (AMD EPYC)."]}}